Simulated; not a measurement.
{"material": "amorphous SiO₂/largely crystalline HfO₂ with an oxide layer of 50% Al and 50% Ca", "family": "dipole layers between amorphous silica and largely crystalline hafnia", "design": {"dopant": "Ca", "codopant": "Al", "share": 50}, "added_cations_1e14_per_cm2": {"Al": 3.63, "Ca": 3.63}, "method": "Learned potentials made this structure. NEP89 quenched the two films, and PET-MAD relaxed them, and then, with every mass set to 25 u, melted the middle of the stack at 5000 K, held it at 3200 K for 4.5 ps, cooled it to 1400 K in 9 ps and then to 100 K, and relaxed it. r²SCAN at 500 eV (PAW, Γ point, dipole correction) then relaxed it for up to 12 steps, towards 0.12 eV/Å. Atoms tagged 0 stayed where the potentials put them, and those tagged 2 moved as one body. The undoped stacks' and crystalline oxides' values were calculated beforehand in the DFT code, with the same PAW files. A threshold shift is the vacuum step of a blank, which is the same stack with a layer of HfO₂, less this stack's.", "check_against_measurements": "This method missed its check: for six elements, differences between mean shifts were 0.32 V off, where 0.25 was allowed and predicting no change gives 0.44. That supports a large change's direction, and not its size. The other quantities are unchecked. Measured with Al alone, in other stacks: +40 mV for each 10¹⁴/cm² (Suarez-Segovia et al., IEEE Electron Device Letters), and +0.12 V for 0.56 nm of its oxide (Zheng et al., IEEE Transactions on Electron Devices, 2022). No measured shift was compared for Ca.", "limits": "There is no silicon channel, gate metal or fixed charge, and the layer was put at the interface by hand. The potentials have no explicit long-range electrostatics. PET-MAD's energies favour large dipoles more than r²SCAN's do, so it probably exaggerates differences between layers. The slab's free faces can set its gap. The melt's height is fixed by an assumed volume for each oxide, which the added thickness mostly repeats.", "note": "This is one small glass. Its step scatters from glass to glass by 0.6 to 1.2 V, depending on the layer, so only the mean of many is a prediction. A state's shares are as the DFT code divides it among the atoms, and another division would give other shares.", "zero_of_the_shifts": "The blank only adds HfO₂ to HfO₂, which should shift nothing, yet its vacuum step lies 0.26 ± 0.05 V from that of the stack with no layer, for an unknown cause. So the zero of these shifts is unsure by about that much, and those from the blank were mostly more negative than the measured ones.", "threshold_shift_of_all_cells_V": {"mean": -0.407, "standard_error": 0.08, "cells": 128, "mean_from_the_stack_with_no_layer": -0.143}, "r2SCAN": {"vacuum_step_hafnia_less_silica_eV": -1.008, "slab_gap_eV": 3.89, "highest_filled_state_shares": {"O": 0.95, "Si": 0.0, "Hf": 0.04, "Al": 0.0, "Ca": 0.0}, "lowest_empty_state_shares": {"O": 0.47, "Si": 0.01, "Hf": 0.44, "Al": 0.01, "Ca": 0.07}, "threshold_shift_V": -0.92, "largest_force_left_eV_per_angstrom": 0.088, "dopants": {"Al": {"effective_coordination_number": 4.68, "oxygen_bond_angstrom": 1.85, "share_of_its_oxygens_on_Si": 0.13, "share_of_its_oxygens_on_Hf": 0.87}, "Ca": {"effective_coordination_number": 5.01, "oxygen_bond_angstrom": 2.404, "share_of_its_oxygens_on_Si": 0.62, "share_of_its_oxygens_on_Hf": 0.57}}, "Si_O_Si_bridges": 43, "oxygens_on_one_Si": 10, "O_O_bonds": 0}, "structure_from_the_learned_potentials": {"cell_angstrom": [10.5, 10.5, 29.0], "elements": "O O O O Si O O Si Si Si O O Si O O O O Si Si O O O O O Si Si O Si O O O O O Si Si Si O Si Si Si Si O O O O O O Si O O O O O O O O O O Si Si Si O O Si O O Si O O O Si O O O O O Hf O O Hf O O O O Hf O O O O O O O Hf O Hf O Hf O O Hf O O Hf Hf Hf Hf O Hf Hf O O Hf O O Hf O O O O O O Hf Hf O Hf O O O O O Hf Hf Hf O O Hf O Hf O O Hf O O O O O Al Al O O Al O O Ca Al O O Ca O Ca Ca O", "tags": "101101000001100010010001011001010111111110001101100101011110111010010001211112222122122111112211122211121112211212122121211121121212222212211222111111111111111111", "positions_angstrom": [[2.859, 7.155, 9.964], [8.428, 9.501, 7.643], [1.29, 2.609, 9.848], [6.787, 9.47, 12.266], [6.46, 1.243, 6.167], [6.366, 5.147, 14.541], [7.334, 5.438, 5.884], [0.918, 10.482, 6.681], [5.293, 10.36, 8.412], [8.407, 6.592, 6.342], [3.147, 2.494, 6.25], [1.205, 6.378, 13.58], [6.068, 9.047, 10.949], [2.041, 4.934, 6.22], [6.105, 4.55, 8.134], [6.341, 0.931, 7.759], [5.29, 10.196, 10.032], [0.314, 2.493, 8.494], [7.405, 8.448, 8.339], [3.498, 9.804, 12.777], [0.814, 1.424, 7.404], [8.409, 8.034, 5.512], [5.873, 8.886, 7.95], [4.809, 5.35, 10.212], [0.693, 5.272, 7.088], [3.838, 9.654, 14.397], [6.154, 3.579, 12.388], [3.574, 0.929, 6.295], [9.287, 2.164, 8.887], [5.291, 2.82, 10.035], [3.861, 0.274, 7.771], [0.96, 9.092, 12.654], [2.281, 0.068, 5.783], [0.702, 9.558, 9.531], [0.452, 7.912, 13.714], [1.76, 5.444, 12.336], [3.705, 4.873, 15.693], [1.299, 6.767, 9.781], [8.787, 2.394, 10.413], [6.436, 3.588, 13.98], [2.096, 10.121, 11.99], [7.872, 6.982, 7.834], [10.147, 10.115, 5.732], [5.003, 0.852, 5.497], [3.809, 8.041, 14.783], [0.301, 8.015, 9.982], [0.218, 3.897, 7.753], [6.599, 2.914, 11.004], [1.74, 1.232, 12.205], [9.927, 5.966, 6.317], [1.153, 6.205, 8.316], [5.08, 7.756, 11.201], [7.592, 0.254, 5.506], [9.4, 7.646, 13.5], [3.555, 4.084, 8.261], [7.504, 1.516, 10.99], [2.112, 9.859, 10.389], [7.866, 3.776, 10.413], [1.046, 2.524, 11.471], [6.264, 4.364, 6.502], [4.053, 6.584, 10.89], [10.078, 10.46, 10.178], [0.928, 5.723, 10.977], [4.898, 4.13, 9.174], [9.932, 2.525, 11.578], [6.743, 2.852, 6.052], [3.355, 4.049, 6.635], [1.662, 3.779, 12.464], [0.94, 9.397, 7.885], [4.732, 4.597, 5.946], [8.635, 9.6, 6.034], [7.372, 8.509, 9.971], [4.448, 9.532, 21.688], [0.82, 8.434, 15.206], [0.492, 0.695, 19.934], [3.237, 0.465, 19.867], [8.896, 2.325, 16.037], [7.217, 0.785, 23.447], [1.919, 9.53, 21.482], [0.677, 2.532, 23.07], [7.217, 7.788, 23.459], [0.07, 9.514, 17.765], [7.216, 4.281, 23.454], [4.774, 4.286, 23.496], [5.133, 6.612, 15.364], [4.773, 7.78, 23.499], [4.452, 2.534, 21.683], [8.073, 6.231, 17.793], [8.044, 0.813, 19.806], [5.694, 4.449, 18.984], [0.554, 4.416, 19.544], [0.383, 7.983, 19.754], [5.922, 2.532, 23.076], [9.695, 9.531, 21.69], [1.154, 10.287, 16.275], [10.404, 1.093, 15.51], [7.064, 2.538, 19.368], [4.775, 0.784, 23.499], [7.168, 6.041, 21.498], [5.92, 9.532, 23.08], [8.255, 4.371, 19.829], [0.124, 6.371, 17.74], [9.394, 7.977, 18.306], [0.672, 6.032, 23.072], [1.18, 2.354, 19.247], [1.642, 9.663, 19.342], [2.612, 8.665, 17.571], [3.334, 7.782, 21.967], [5.916, 6.033, 23.08], [7.186, 0.771, 16.181], [7.794, 9.182, 17.722], [8.581, 7.784, 21.981], [2.671, 5.577, 18.149], [7.166, 9.534, 21.494], [6.822, 6.16, 19.387], [4.451, 6.034, 21.68], [10.029, 4.286, 23.501], [5.265, 9.504, 17.696], [1.97, 7.785, 23.446], [5.691, 7.834, 19.51], [9.697, 6.036, 21.686], [1.423, 6.285, 19.482], [6.679, 9.751, 19.325], [4.847, 6.614, 17.324], [3.337, 4.283, 21.964], [5.232, 10.243, 15.034], [3.165, 3.03, 18.885], [1.924, 2.535, 21.482], [3.062, 7.761, 19.832], [1.97, 4.279, 23.439], [4.129, 4.382, 17.677], [3.339, 0.782, 21.965], [8.585, 4.284, 21.979], [10.03, 0.784, 23.499], [9.699, 2.536, 21.687], [0.675, 9.53, 23.071], [8.232, 7.785, 19.912], [8.587, 0.784, 21.976], [1.97, 0.78, 23.435], [7.805, 3.063, 17.612], [9.497, 4.533, 18.062], [1.921, 6.039, 21.486], [10.028, 7.78, 23.503], [7.172, 2.538, 21.492], [2.738, 0.195, 15.022], [3.317, 5.92, 12.216], [4.217, 8.094, 18.349], [6.569, 9.476, 16.36], [2.098, 0.91, 17.744], [6.666, 7.852, 15.534], [5.607, 1.38, 15.724], [4.447, 2.155, 16.862], [5.615, 1.171, 19.086], [2.999, 2.699, 14.835], [3.874, 1.349, 18.436], [5.238, 2.607, 14.508], [10.32, 2.658, 17.809], [8.414, 6.202, 15.097], [7.822, 2.925, 14.423], [8.906, 9.196, 11.7], [2.031, 6.802, 16.259], [9.483, 4.337, 16.008]]}, "structure_after_r2SCAN": {"cell_angstrom": [10.5, 10.5, 29.0], "elements": "O O O O Si O O Si Si Si O O Si O O O O Si Si O O O O O Si Si O Si O O O O O Si Si Si O Si Si Si Si O O O O O O Si O O O O O O O O O O Si Si Si O O Si O O Si O O O Si O O O O O Hf O O Hf O O O O Hf O O O O O O O Hf O Hf O Hf O O Hf O O Hf Hf Hf Hf O Hf Hf O O Hf O O Hf O O O O O O Hf Hf O Hf O O O O O Hf Hf Hf O O Hf O Hf O O Hf O O O O O Al Al O O Al O O Ca Al O O Ca O Ca Ca O", "tags": "101101000001100010010001011001010111111110001101100101011110111010010001211112222122122111112211122211121112211212122121211121121212222212211222111111111111111111", "positions_angstrom": [[2.839, 7.151, 9.992], [8.428, 9.501, 7.643], [1.286, 2.581, 9.844], [6.687, 9.498, 12.273], [6.46, 1.243, 6.167], [6.051, 4.988, 14.403], [7.334, 5.438, 5.884], [0.918, 10.482, 6.681], [5.293, 10.36, 8.412], [8.407, 6.592, 6.342], [3.147, 2.494, 6.25], [1.05, 6.3, 13.475], [6.016, 9.039, 10.945], [2.041, 4.934, 6.22], [6.105, 4.55, 8.134], [6.341, 0.931, 7.759], [5.245, 10.183, 10.024], [0.314, 2.493, 8.494], [7.405, 8.448, 8.339], [3.369, 9.683, 12.654], [0.814, 1.424, 7.404], [8.409, 8.034, 5.512], [5.873, 8.886, 7.95], [4.783, 5.309, 10.244], [0.693, 5.272, 7.088], [3.539, 9.5, 14.285], [5.915, 3.452, 12.248], [3.574, 0.929, 6.295], [9.287, 2.164, 8.887], [5.274, 2.742, 9.899], [3.861, 0.274, 7.771], [0.815, 9.02, 12.553], [2.281, 0.068, 5.783], [0.633, 9.53, 9.505], [0.234, 7.797, 13.534], [1.721, 5.379, 12.294], [3.325, 4.731, 15.473], [1.285, 6.755, 9.778], [8.75, 2.373, 10.395], [6.155, 3.439, 13.839], [1.967, 10.056, 11.929], [7.872, 6.982, 7.834], [10.147, 10.115, 5.732], [5.003, 0.852, 5.497], [3.476, 7.896, 14.648], [0.268, 7.983, 9.956], [0.218, 3.897, 7.753], [6.531, 2.809, 10.93], [1.642, 1.174, 12.206], [9.927, 5.966, 6.317], [1.153, 6.205, 8.316], [5.072, 7.718, 11.196], [7.592, 0.254, 5.506], [9.205, 7.523, 13.225], [3.555, 4.084, 8.261], [7.482, 1.444, 10.924], [2.036, 9.863, 10.331], [7.8, 3.728, 10.423], [0.997, 2.476, 11.447], [6.264, 4.364, 6.502], [4.029, 6.558, 10.905], [10.011, 10.442, 10.134], [0.934, 5.642, 10.912], [4.898, 4.13, 9.174], [9.889, 2.513, 11.559], [6.743, 2.852, 6.052], [3.355, 4.049, 6.635], [1.632, 3.715, 12.439], [0.94, 9.397, 7.885], [4.732, 4.597, 5.946], [8.635, 9.6, 6.034], [7.344, 8.533, 9.972], [3.902, 9.39, 21.45], [0.473, 8.286, 15.045], [-0.014, 0.537, 19.65], [2.713, 0.351, 19.632], [8.52, 2.135, 15.863], [6.67, 0.643, 23.21], [1.373, 9.388, 21.244], [0.13, 2.39, 22.832], [6.67, 7.646, 23.222], [-0.363, 9.346, 17.51], [6.67, 4.138, 23.216], [4.227, 4.144, 23.259], [4.787, 6.445, 15.189], [4.227, 7.638, 23.261], [3.906, 2.392, 21.445], [7.619, 6.087, 17.566], [7.542, 0.676, 19.576], [5.226, 4.288, 18.764], [0.071, 4.273, 19.293], [-0.113, 7.832, 19.538], [5.375, 2.39, 22.839], [9.149, 9.389, 21.453], [0.764, 10.141, 16.064], [10.007, 0.91, 15.262], [6.57, 2.412, 19.133], [4.228, 0.642, 23.261], [6.622, 5.898, 21.261], [5.374, 9.39, 22.842], [7.75, 4.235, 19.599], [-0.325, 6.24, 17.497], [8.938, 7.83, 18.086], [0.125, 5.89, 22.835], [0.711, 2.196, 19.025], [1.152, 9.499, 19.112], [2.194, 8.542, 17.352], [2.787, 7.64, 21.73], [5.37, 5.891, 22.842], [6.839, 0.638, 16.019], [7.357, 9.04, 17.522], [8.034, 7.642, 21.744], [2.237, 5.44, 17.934], [6.62, 9.392, 21.257], [6.335, 6.03, 19.142], [3.904, 5.892, 21.442], [9.483, 4.144, 23.263], [4.84, 9.345, 17.472], [1.424, 7.643, 23.208], [5.196, 7.699, 19.321], [9.15, 5.894, 21.449], [0.939, 6.136, 19.234], [6.208, 9.611, 19.106], [4.454, 6.456, 17.139], [2.79, 4.141, 21.727], [4.909, 10.118, 14.905], [2.695, 2.899, 18.67], [1.377, 2.393, 21.244], [2.558, 7.622, 19.6], [1.424, 4.137, 23.201], [3.679, 4.222, 17.466], [2.792, 0.64, 21.727], [8.038, 4.142, 21.742], [9.484, 0.642, 23.262], [9.153, 2.394, 21.449], [0.129, 9.388, 22.834], [7.731, 7.636, 19.674], [8.041, 0.641, 21.739], [1.424, 0.638, 23.198], [7.35, 2.93, 17.385], [9.02, 4.393, 17.831], [1.374, 5.897, 21.248], [9.481, 7.638, 23.266], [6.626, 2.396, 21.255], [2.389, 0.011, 14.835], [3.272, 5.891, 12.227], [3.77, 7.958, 18.143], [6.178, 9.326, 16.157], [1.654, 0.808, 17.493], [6.307, 7.702, 15.324], [5.257, 1.262, 15.596], [4.022, 2.029, 16.654], [5.122, 1.032, 18.856], [2.7, 2.551, 14.571], [3.395, 1.228, 18.218], [4.948, 2.47, 14.351], [9.854, 2.5, 17.576], [8.099, 6.085, 14.857], [7.539, 2.752, 14.211], [8.794, 9.334, 11.712], [1.663, 6.646, 16.058], [9.065, 4.207, 15.805]]}, "run_times": ["melt and quench of 2 cells with the learned potential PET-MAD, 64 runs (162 atoms): 1,917 to 4,628 s each on 4 vCPUs (AMD EPYC, Intel Xeon).", "r²SCAN relaxation, 128 runs (162 atoms): 103 to 1,247 s each on 16 vCPUs (AMD EPYC, Intel Xeon).", "HSE06 single point, 4 runs (162 atoms): 404 to 486 s each on 16 vCPUs (AMD EPYC)."]}